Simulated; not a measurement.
{"formula": "RbCoBr2F", "space_group": "P2_1/m", "property": "Bader charges", "method": {"name": "r²SCAN+U+rVV10 (U = 2.3 eV on Co), with Bader's analysis of the density", "program": "our DFT code", "known_error": "In our tests on over 100 crystals, our DFT code's and VASP's mean charges of an element differed by 0.01 e in the median, and by about 0.3 e at most, in perchlorates, where our DFT code's match a calculation with all the electrons."}, "notes": ["A Bader charge is not an oxidation state: in a salt it's usually smaller, and in an alloy it also counts how the atoms share the space.", "Our own script averages the atoms' charges, and gives any maximum of the density on a bond between two like atoms of a non-metal or metalloid to those atoms.", "The remaining notes are on the crystal's structure and ground state.", "In our tests on five chlorides and bromides, the gap in r²SCAN with a U was up to 1.5 eV too narrow. We have tested no fluoride, whose gap may be several eV too narrow.", "r²SCAN+U+rVV10 can choose the wrong magnetic order, or give one to a crystal that really has none."], "structure": {"cell": {"a": 7.676, "b": 3.997, "c": 8.379, "beta": 106.87}, "sites": [["Rb", "2e", 0.1315, 0.25, 0.3289], ["Co", "2e", 0.3534, 0.25, 0.8127], ["Br", "2e", 0.5912, 0.25, 0.3613], ["Br", "2e", 0.701, 0.25, -0.0172], ["F", "2e", 0.1006, 0.25, 0.6907]], "relaxed_in": "r²SCAN+U+rVV10 (U = 2.3 eV on Co)", "starting_structure": "a calculated one from the Alexandria database"}, "values": {"mean_charges_e": {"Rb": 0.88, "Co": 1.24, "Br": -0.65, "F": -0.81}, "mean_basin_volumes_Å3": {"Rb": 27.0, "Co": 11.4, "Br": 34.0, "F": 16.1}}, "ground_state": {"method": "r²SCAN+U+rVV10", "program": "our DFT code", "energy_above_hull_meV_per_atom": 67, "magnetic_order": "antiferromagnetic"}, "run_times": {"this_property": ["Our DFT code, r²SCAN+U+rVV10 single point with Bader charges (20 atoms, 84 k-points, spin-polarised): 25 s on 16 vCPUs (AMD EPYC)."]}}